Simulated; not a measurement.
{"formula": "Sc3NbAl8", "space_group": "R3m", "property": "optical response and colour of a metal", "method": {"name": "r²SCAN", "program": "dft", "known_error": "In our tests on 21 metals, its reflectance near 633 nm missed the measured one by 4 percentage points in the median, but by 19 to 28 in copper, TiN and AuAl₂, and in an earlier test by 38 in VN."}, "notes": ["The spectrum is that of independent particles, without local fields or spin–orbit coupling. The free electrons' damping isn't calculated, but taken as 0.1 eV. The transitions between bands are smeared by 0.1 eV, and their lifetimes, which would smooth peaks and dips, are left out.", "A reflectance is a flat surface's at normal incidence, and the colour is that of its mirror reflection in daylight. They and ε are means over polarisations. The film is free-standing and has that mean ε, and the sunlight is AM1.5G. The sphere is far smaller than the wavelength, and a value for a range is a mean over photon energy.", "The lowest plasmon is taken as the first energy at which ε₁ rises through zero with an ε₂ under 2, or under 5 if that zero is sharp. The strongest peak of energy loss can lie far higher. Over 8 eV ε₁ often grazes zero, so the plasmon can be many eV wide, and another zero could have counted. Its energy hasn't been tested against measurement."], "values": {"unscreened_plasma_energy_of_free_electrons_eV": 2.4, "least_unscreened_plasma_energy_over_polarisations_eV": 1.86, "polarisation_of_plasmon_and_onset": "across c", "lowest_plasmon_eV": 15.8, "interband_onset_eV": null, "reflectance_percent": {"450 nm": 56, "550 nm": 59, "633 nm": 60, "650 nm": 60}, "permittivity_at_633_nm": {"ε1": 1.3, "ε2": 31}, "interband_ε2": {"0.5 eV": 54, "0.75 eV": 47, "1 eV": 34, "1.25 eV": 36, "1.5 eV": 36, "2 eV": 30, "3 eV": 16, "5 eV": 12}, "colour_CIELAB": {"L*": 81, "a*": 0, "b*": 2, "C*": 2}, "sunlight_absorbed_by_an_opaque_piece_percent": 41, "daylight_through_a_10_nm_film_percent": 16, "width_of_hyperbolic_range_eV": 0.0, "absorption_of_a_small_sphere_in_water_um2_per_um3": {"400 to 700 nm": 12, "700 to 1350 nm": 3.4}, "mean_interband_ε2_from_800_to_2500_nm": 40}, "structure": {"cell": {"a": 5.275, "c": 25.868}, "sites": [["Sc", "3a", 0, 0, 0], ["Sc", "3a", 0, 0, 0.1259], ["Sc", "3a", 0, 0, 0.5026], ["Nb", "3a", 0, 0, 0.6259], ["Al", "3a", 0, 0, 0.3135], ["Al", "3a", 0, 0, 0.8135], ["Al", "9b", 0.1664, 0.8336, 0.8984], ["Al", "9b", 0.1672, 0.8328, 0.3952]], "relaxed_in": "r²SCAN", "starting_structure": "a calculated one from the Alexandria database"}, "ground_state": {"method": "r²SCAN", "program": "dft", "energy_above_hull_meV_per_atom": 24, "magnetic_order": "none"}, "notes_on_the_results": {"notes": ["The free electrons' plasma energy is 2.40 eV (2.6 across c and 1.9 along c). The plasmon is given for light polarised across c, where the crystal conducts best. That polarisation's ε₁ first rises through zero at 0.32 eV, but with an ε₂ of 80 that is too damped to count as a plasmon. The lowest zero that is sharp, or has little loss, is the plasmon at 15.80 eV.", "For light polarised across c, the ε₂ of the transitions between bands is already over 1 at 0.3 eV, the lowest energy that is looked at, so no onset is given. A clear window, in which it stays under 1 just above the plasmon, is looked for only where the plasmon lies under 5 eV.", "The absorption of a small sphere of it in water has no strong, clear peak between 0.5 and 5 eV, but rises to 44 μm² per μm³ by 5 eV. The sphere's plasmon needs ε₁ near −3.5 and a small ε₂.", "From 3.36 eV to 3.72 eV, ε₁ is negative for one polarisation and positive for another, and that is the widest of several such stretches. But to count as hyperbolic it has to be larger in size than ε₂ in both, and no such range is 0.05 eV wide. Within that stretch it comes nearest at 3.42 eV, where ε is 0.73 + 14i across c and −0.84 + 14i along c."]}, "run_times": {"this_property": ["r²SCAN single point with independent-particle optics (12 atoms, 256 k-points, 118 bands, k·p interpolation between the k-points): 89 s on 4 vCPUs (AMD EPYC)."]}}